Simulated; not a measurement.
{"formula": "Tl2In2TeSe3", "space_group": "Fmm2", "property": "spin–orbit splittings at the band edges", "method": {"name": "r²SCAN with spin–orbit coupling", "program": "dft", "known_error": "In our tests on 11 semiconductors with no atom heavier than tellurium, r²SCAN's split-off energies were typically 5% under the measured ones (in Carrier and Wei, arXiv:cond-mat/0403409), while its gaps are usually too narrow, and its spin splittings have had only one test against measurement (Sakano et al., arXiv:1205.3005)."}, "notes": ["The bands, and so the gap, were made self-consistent with spin–orbit coupling, with no atom moved.", "Coordinates of k are in the reciprocal axes of the conventional cell.", "The remaining notes are on the crystal's structure and ground state.", "Without spin–orbit coupling, a narrow gap in r²SCAN+rVV10 of a compound of Sb, Te, Hg or Tl can be too wide as well as too narrow.", "With spin–orbit coupling a gap in r²SCAN+rVV10 is usually too narrow, so it needn't be nearer the real one than the gap without."], "structure": {"cell": {"a": 6.947, "b": 11.622, "c": 11.578}, "sites": [["Tl", "8b", 0.25, 0.25, 0], ["In", "8d", 0.2448, 0, 0.2438], ["Te", "4a", 0, 0, 0.9314], ["Se", "4a", 0, 0, 0.5766], ["Se", "8c", 0, 0.172, 0.2477]], "relaxed_in": "r²SCAN+rVV10", "starting_structure": "a calculated one from the Open Quantum Materials Database"}, "values": {"r²SCAN_gap_without_the_coupling_eV": 0.88, "r²SCAN_gap_with_the_coupling_eV": 0.65, "valence_top_at": "near k = (0, 0.98, 1)", "conduction_bottom_at": "near k = (0.02, 1, 1)", "valence_spin_splitting_meV": 8, "valence_spin_splitting_coefficient_α_eV_Å": 0.36, "conduction_spin_splitting_meV": 8, "conduction_spin_splitting_coefficient_α_eV_Å": 0.22}, "ground_state": {"method": "r²SCAN+rVV10", "program": "dft", "energy_above_hull_meV_per_atom": 11, "magnetic_order": "none"}, "notes_on_the_results": {"notes": ["Without the coupling, neither edge is a threefold level that lies clear of the other bands, so no split-off energy is given.", "Spins at the valence edge: the band's two branches lie 8.1 meV apart. The edge lies 0.011 Å⁻¹ from the zone-boundary point k = (0, 1, 1), where time reversal makes them meet, and 1.8 meV higher than the band there. Near that point they part by 2αk, with a linear coefficient α of 0.36 eV Å along [0 1 0], 0.06 along [1 0 0], and next to nothing at right angles to both. The spins keep mostly to one axis, along [1 0 0]. Their component along it makes up 97% of their squared length, with each direction of k weighted by its splitting squared. Rashba's pattern makes up 67% of the spins' squared length, with the same weights.", "Spins at the conduction edge: the band's two branches lie 8.4 meV apart. The edge lies 0.019 Å⁻¹ from the zone-boundary point k = (0, 1, 1), where time reversal makes them meet, and 2.1 meV lower than the band there. Near that point they part by 2αk, with a linear coefficient α of 0.22 eV Å along [1 0 0] and next to nothing across it. The spins keep mostly to one axis, along [0 1 0]. Their component along it makes up 100% of their squared length, with each direction of k weighted by its splitting squared. Rashba's pattern makes up 56% of the spins' squared length, with the same weights."]}, "run_times": {"this_property": ["r²SCAN single point, 2 runs (8 atoms): 15 s (45 k-points) and 35 s (192 k-points) on 4 vCPUs (Intel Xeon).", "r²SCAN single point with band energies, 2 runs (8 atoms, 96 k-points): 25 s (bands at 4 k-points) and 50 s (bands at 95 k-points) on 4 vCPUs (Intel Xeon).", "r²SCAN+SOC single point with band energies (8 atoms, 4×4×4 k-mesh, with a search for the band edges over many further k-points): 79 s on 16 vCPUs (Intel Xeon).", "Together these used 29 vCPU-minutes."]}}